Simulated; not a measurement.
{"formula": "ZnAlCrO4", "space_group": "Imma", "property": "lattice thermal conductivity", "of": {"temperature_K": 600}, "method": {"name": "the phonons' Boltzmann equation with three-phonon, four-phonon and isotope scattering but none by spins, and wave-like tunnelling between branches, on forces from r²SCAN+U", "program": "The DFT code, phono3py 4.13 and FourPhonon 1.3, with our own scripts for the force constants", "known_error": "In our test of r²SCAN near 300 K on 44 crystals that are bonded in three dimensions, it lay typically 13% above single crystals' measured values and 50% above polycrystals', and one in ten was off by a factor of 2. None of those was a metal or a magnet, or held hydrogen."}, "notes": ["The conductivity is a mean over directions, for the perfect lattice as it is at 0 K, whether or not that survives to this temperature.", "The force constants were fitted to the forces in 50 randomly displaced supercells, with Born charges found by perturbation theory with PBEsol+U, on the crystal as relaxed in that, with a U of 2.8 eV on Cr.", "The forces are those of the antiferromagnetic state that was calculated, at 0 K. Heat that the spins carry is left out, and so is their scattering of phonons. That scattering would lower the lattice's part, above all where the spins are disordered. In our test at 300 K, MnF₂, MnO and MnTe, and NiO and Fe₂O₃ with a U, came out at 0.7 to 1.4 times their measured conductivities, but Cr₂O₃ at 3.4 times.", "The strongest bonds set the cubic forces' share, which says little of a loosely held atom.", "The carriers' medians are weighted by the heat that each mode carries, and that of the free path needn't be the product of the other two. These medians follow whichever modes still carry the heat, so more scattering can raise them.", "Branches are counted from the lowest at each wavevector.", "The phonons' mesh has 490 wavevectors, and a listed mode's share of the heat is that of all its equivalent wavevectors together. The modes nearest Γ also stand for the longer waves that the mesh misses, so their shares, and those of the lowest frequencies, depend on the mesh.", "Tunnelling between branches is in the conductivity, and is left out of the shares of the heat and of the medians.", "The crystal is taken as perfectly ordered, and any mixing of its elements on one kind of site, as in a solid solution, would usually lower the conductivity, and greatly if their masses differ widely.", "An element's sites are numbered in the order in which the structure lists them.", "The heat capacity and the diffusivity too are the vibrations' alone.", "Wavevectors q are in the reciprocal axes of the conventional cell.", "The remaining notes are on the crystal's structure and ground state.", "In our tests on oxides, the gap in r²SCAN with a U missed measured ones by 0.5 eV on average, and was about as often too wide as too narrow.", "r²SCAN+U can choose the wrong magnetic order, or give one to a crystal that really has none."], "structure": {"cell": {"a": 5.763, "b": 5.816, "c": 8.246}, "sites": [["Zn", "4e", 0, 0.25, 0.6264], ["Al", "4c", 0.25, 0.25, 0.25], ["Cr", "4a", 0, 0, 0], ["O", "8h", 0, 0.0308, 0.241], ["O", "8i", 0.2325, 0.25, 0.0198]], "relaxed_in": "r²SCAN+U (U = 1 eV on Cr)", "starting_structure": "a calculated one, made by putting other elements into a structure from the Materials Project or the Crystallography Open Database and relaxing it with the learned potential PET-OMat"}, "values": {"conductivity_W_per_m_K": 15, "conductivity_by_axis_W_per_m_K": {"a": 14, "b": 15, "c": 15}, "isotopically_pure_conductivity_W_per_m_K": 15, "conductivity_in_100_nm_grains_W_per_m_K": 9.0, "conductivity_by_axis_within_one_100_nm_grain_W_per_m_K": {"a": 9.1, "b": 9.1, "c": 8.8}, "frequency_below_which_heat_is_carried_in_100_nm_grains_cm-1": {"50%": 119, "90%": 318}, "percent_of_heat_by_the_lowest_three_branches_in_100_nm_grains": 67, "lattice_thermal_diffusivity_mm2_per_s": 3.8, "isochoric_heat_capacity_MJ_per_m3_K": 3.8, "heat_carriers": {"median_free_path_nm": 54, "median_speed_km_per_s": 4.2, "median_lifetime_ps": 11, "percent_of_heat_capacity_that_carries_half_the_heat": 0.67}, "frequency_below_which_heat_is_carried_cm-1": {"50%": 93, "90%": 272}, "percent_of_heat_by_frequency_cm-1": {"0 to 50": 18, "50 to 100": 37, "100 to 150": 23, "150 to 200": 2, "200 to 250": 5, "250 to 300": 6, "300 to 350": 2, "350 to 400": 2, "over 400": 4}, "percent_of_heat_by_branch": {"1": 25, "2": 33, "3": 21, "4": 1, "5": 0, "6": 0, "7 to 42": 19}, "modes_that_carry_the_most_heat": [{"branch": 2, "at": "q = (0, 1/7, 0)", "equivalent_wavevectors": 2, "frequency_cm-1": 40, "speed_km_per_s": 4.9, "lifetime_ps": 83, "percent_of_heat": 3.2}, {"branch": 3, "at": "q = (0, 1/7, 0)", "equivalent_wavevectors": 2, "frequency_cm-1": 66, "speed_km_per_s": 7.9, "lifetime_ps": 30, "percent_of_heat": 3.1}, {"branch": 1, "at": "q = (0, 0, 1/5)", "equivalent_wavevectors": 2, "frequency_cm-1": 40, "speed_km_per_s": 4.8, "lifetime_ps": 82, "percent_of_heat": 3.0}, {"branch": 2, "at": "q = (1/7, 0, 0)", "equivalent_wavevectors": 2, "frequency_cm-1": 41, "speed_km_per_s": 4.9, "lifetime_ps": 63, "percent_of_heat": 2.5}, {"branch": 2, "at": "q = (1/7, 1/7, 1/5)", "equivalent_wavevectors": 8, "frequency_cm-1": 67, "speed_km_per_s": 4.6, "lifetime_ps": 24, "percent_of_heat": 2.5}, {"branch": 2, "at": "q = (1/7, 1/7, 0)", "equivalent_wavevectors": 4, "frequency_cm-1": 56, "speed_km_per_s": 4.6, "lifetime_ps": 41, "percent_of_heat": 2.4}, {"branch": 2, "at": "q = (0, 0, 1/5)", "equivalent_wavevectors": 2, "frequency_cm-1": 40, "speed_km_per_s": 4.9, "lifetime_ps": 61, "percent_of_heat": 2.3}, {"branch": 3, "at": "q = (1/7, 1/7, 1/5)", "equivalent_wavevectors": 8, "frequency_cm-1": 112, "speed_km_per_s": 7.0, "lifetime_ps": 8.8, "percent_of_heat": 2.2}], "heat_capacity_weighted_anharmonic_linewidth_percent_of_frequency": 1.7, "cubic_forces_at_classical_thermal_displacements_percent_of_harmonic": 20, "four_phonon_percent_of_heat_carrying_phonons_scattering": 6, "tunnelling_percent_of_conductivity": 5}, "ground_state": {"method": "r²SCAN+U", "program": "dft", "energy_above_hull_meV_per_atom": 2, "magnetic_order": "antiferromagnetic"}, "notes_on_the_results": {"notes": ["The conductivity would be 7% higher without four-phonon scattering, and unchanged in the relaxation-time approximation.", "Our own correction for the longest sound waves, which phono3py's mesh samples poorly, gives 15% of the conductivity.", "The grains' walls are taken to scatter every phonon. The conductivity in grains includes 0.68 W/(m K) of tunnelling, which was calculated again with the walls' scattering added to the modes' widths. The values by axis within one grain include tunnelling.", "Tunnelling isn't calculated again for the mean values without four-phonon scattering and with one isotope of each element, but is held at 0.68 W/(m K).", "By the fitted force constants, the lowest optical mode at Γ is 182 cm⁻¹, moving the atoms mostly along b, with 94% of its kinetic energy on Zn; and the lowest mode of the waves that double the cell, at q = (1/2, 0, 1/2), is 112 cm⁻¹, moving the atoms mostly along b, with 35% of its kinetic energy on Zn, 31% on Cr and 26% on O (15% on O2 and 11% on O1). A mode can be low because its atoms are heavy, so these shares needn't show which atom is held most loosely.", "A separate calculation of its harmonic spectrum, by frozen waves, found no imaginary mode at its own wavevectors."]}, "run_times": {"this_property": ["Drawing of randomly displaced supercells: 3 s on 4 vCPUs (AMD EPYC).", "r²SCAN+U single point, 54 runs (spin-polarised): from 18 s (84 atoms, 6 k-points) to 84 s (140 atoms, 2×2×2 k-mesh) on 16 vCPUs (AMD EPYC), summing to 37 min.", "PBEsol+U single point (28 atoms, 36 k-points, spin-polarised): 13 s on 4 vCPUs (AMD EPYC).", "PBEsol+U single point (28 atoms, 150 k-points, spin-polarised): 12 s on 16 vCPUs (AMD EPYC).", "PBEsol+U relaxation (28 atoms, 36 k-points, spin-polarised, 5 steps): 11 s on 16 vCPUs (AMD EPYC).", "PBEsol+U single point with band energies, 2 runs (28 atoms, 150 k-points, spin-polarised): 15 s (bands at 26 k-points) and 22 s (bands at 72 k-points) on 16 vCPUs (AMD EPYC).", "PBEsol+U DFPT permittivity and Born charges with their ground state (28 atoms, 36 k-points, further k-points of its own for the field's response, spin-polarised): 30 s on 16 vCPUs (AMD EPYC).", "phono3py and FourPhonon, phonon Boltzmann transport with three-phonon scattering and randomly sampled four-phonon processes, after a fit of force constants to given forces (14 atoms, 490 three-phonon q-points): 3.3 min on 16 vCPUs (AMD EPYC).", "Together these used 11 vCPU-hours."]}}